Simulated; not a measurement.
{"formula": "Hf2Co", "space_group": "Pnma", "property": "orbital make-up of the electronic states", "method": {"name": "r²SCAN, with Löwdin's projections of the states", "program": "our DFT code", "known_error": "In our tests on 61 crystals, our DFT code and VASP agreed within 0.05 eV on a centre and 1 point on a share nine times in ten, but another choice of orbitals often changes a share by 10 to 60% of itself, and typically moves a centre by 0.1 eV, or by 0.3 for an early metal's d and 0.7 for a metal's p."}, "notes": ["Our DFT code projects the states on free atoms' orbitals, made orthogonal by Löwdin's method, and our own script averages over energy, so counts and shares are approximate.", "A shell's centre is the mean energy of the middle 80% of its filled states, over all its element's atoms, and its marks are the means around their 10% and 90% points. Its count includes its share of the bonds, so a formally empty shell has one too.", "Energies are from the Fermi level, and states are counted down to −12 eV, or −17 for Hf 5d. A shell may have gaps between its marks, so its centre is a mean and needn't be a level. Weight in a distant band can pull a mark far out, and the centre too.", "Densities of states are of both spins, and are converged to about 5%, except beside narrow peaks and in dips. Those at the Fermi level are averaged over about 0.1 eV, so beside a steep edge they take in its tail.", "The rest of the states lies in shells that aren't named, such as most elements' outer s, or in no orbital, as between the atoms. Most metals' empty p shells aren't projected on, so their neighbours' counts and shares take in part of that weight.", "These states are calculated without spin–orbit coupling, which would split Hf 5d.", "The remaining notes are on the crystal's structure and ground state.", "r²SCAN puts the magnetic metals Cr, Fe and Co too low in energy beside many of their compounds, so one that has been made can seem unstable, most of all where that element is among its competing phases."], "structure": {"cell": {"a": 6.307, "b": 4.378, "c": 7.779}, "sites": [["Hf", "4c", 0.0123, 0.25, 0.1713], ["Hf", "4c", 0.1476, 0.25, 0.5856], ["Co", "4c", 0.246, 0.25, 0.9138]], "relaxed_in": "r²SCAN", "starting_structure": "a calculated one from the Alexandria database"}, "values": {"filled_shells": {"Hf 5d": {"electrons_per_atom": 3.1, "centre_eV": -2.13, "lower_mark_eV": -3.9, "upper_mark_eV": -0.5}, "Co 3d": {"electrons_per_atom": 7.9, "centre_eV": -1.93, "lower_mark_eV": -2.9, "upper_mark_eV": -1.0}}, "states_at_the_fermi_level_per_eV_per_atom": 0.73, "mean_states_per_eV_per_atom_in_ranges_from_the_fermi_level": {"−1.5 to 0 eV": 0.92, "−0.3 to 0 eV": 0.72, "0 to 0.3 eV": 0.65, "0 to 1.5 eV": 0.95}, "shares_at_the_fermi_level_percent": {"Hf 5d": 57, "Co 3d": 25, "the rest": 18}, "states_at_the_fermi_level_per_eV_per_atom_of_its_element": {"Hf 5d": 0.63, "Co 3d": 0.54}}, "ground_state": {"method": "r²SCAN", "program": "our DFT code", "energy_above_hull_meV_per_atom": 51, "magnetic_order": "none"}, "notes_on_the_results": {"notes": ["Within 1.5 eV of the Fermi level the density of states, per eV and atom and averaged over about 0.1 eV, is highest (1.86) at +1.25 eV. Within 1.5 eV of the Fermi level it is lowest (0.22) at +0.55 eV."]}, "run_times": {"this_property": ["Our DFT code, r²SCAN single point with density of states (12 atoms, 240 k-points, 1,485-point k-mesh for the density of states): 79 s on 16 vCPUs (Intel Xeon)."]}}